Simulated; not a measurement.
{"material": "amorphous Nd₀.₇Al₀.₃O₁.₅ on 4H-SiC", "family": "amorphous insulators on GaN and silicon carbide", "design": {"channel": "4H-SiC", "host": "Nd", "guest": "Al", "share": 0.3, "nitrogen": 0}, "what": "one periodic stack of amorphous Nd₀.₇Al₀.₃O₁.₅ and 4H-SiC(0001), with two interfaces", "formula": "Al12Nd28C120H24O72Si120", "method": "Quenched from the melt with the learned potential PET-MAD, and partly relaxed in r²SCAN (our DFT code) with the channel's inner planes held. The barriers use this stack's line-up, HSE06 edges for the channel, and dielectric-dependent PBE0 edges for the vibrating glass. The channel is two mirrored halves, whose backs are capped with hydrogen and face each other across a gap.", "check_against_measurements": {"summary": "Barriers for holes were compared with 18 photoemission values from three groups, mostly of simple oxides on GaN. A change of insulator within one group's values was 0.63 eV off, against 1.03 eV for predicting no change, but among the metal oxides alone it was hardly better than predicting no change. Barriers for electrons failed the same check (1.6 eV off, no better than no change), and oxynitrides, the interface's own dipole and the other properties are unchecked.", "properties": {"barrier for holes": {"bar": "missed, with an error in a change of 0.63 eV, where 0.5 was allowed and predicting no change gives 1.03", "least_change_taken_as_resolved": "0.65 eV"}}, "failed": {"barrier for electrons": "an error in a change of 1.63 eV, against a bar of 0.50 and 1.60 for predicting no change"}}, "known_limit": "Against 12 measured cases on GaN and SiC, ten of this method's conduction edges were within about 0.8 eV, as often high as low. MgO's was about 3 eV too low, and that of an oxide of Al and Ti 1.5 eV too high. So a change in the barrier for electrons between insulators was no better than predicting none. Where our DFT code holds a lanthanide's 4f shell in the core, it uses pslibrary's PAW files with an added f projector. That projector was set by agreement with VASP, so a repeat in VASP isn't wholly independent.", "caveats": ["The learned potential treated Nd as La. DFT has Nd with its 4f shell in the core, so the edges leave out any 4f levels.", "By our own rule, a cell is partly crystallised if its cations' strongest Bragg peak is over half a perfect crystal's. Glassy ones have 0.15 to 0.4 of it, and some lie between.", "The hybrid's gaps of these glasses can miss those of real films by about 2 eV either way. Silica's is 9.9 eV against a measured 8.9 (Afanas'ev and Stesmans, 2000), and MgO's barriers on GaN are 2.3 eV for holes and 0.1 for electrons, against a measured 1.2 and 2.8 (Supardan and colleagues, 2019)."], "quench_ps": 13.8, "partly_crystallised": false, "strongest_bragg_peak_of_the_cations": 0.406, "barriers_ev": {"electrons": 0.771, "holes": 1.809}, "r2scan_gap_at_one_k_point_ev": 2.863, "largest_force_left_ev_angstrom": 0.126, "structure_from_learned_potential": {"lattice_angstrom": [[9.228, 5.328, 0.0], [-9.228, 5.328, 0.0], [0.0, 0.0, 46.766]], "sites_fractional": [["Si", 0.002, 0.5036, 0.5839], ["Si", 0.1675, 0.8332, 0.5834], ["Si", 0.002, 0.9997, 0.5852], ["Si", 0.1658, 0.3339, 0.5875], ["Si", 0.3352, 0.6676, 0.586], ["Si", 0.3331, 0.1688, 0.5849], ["Si", 0.503, 0.5018, 0.588], ["Si", 0.669, 0.8358, 0.5856], ["Si", 0.4981, 0.0015, 0.5871], ["Si", 0.6702, 0.338, 0.5871], ["Si", 0.8313, 0.665, 0.5865], ["Si", 0.8335, 0.1675, 0.584], ["C", 0.1703, 0.6684, 0.5714], ["C", 0.3337, 0.0015, 0.5719], ["C", 0.1664, 0.1684, 0.5726], ["C", 0.335, 0.5005, 0.574], ["C", 0.5011, 0.8355, 0.5735], ["C", 0.5018, 0.3358, 0.5733], ["C", 0.6664, 0.6678, 0.573], ["C", 0.8352, 0.0007, 0.5717], ["C", 0.6653, 0.1677, 0.5734], ["C", 0.8346, 0.5019, 0.572], ["C", 0.9995, 0.8319, 0.5727], ["C", 0.0008, 0.3351, 0.5724], ["Si", 0.1675, 0.6669, 0.5314], ["Si", 0.3337, 0.0004, 0.5317], ["Si", 0.1665, 0.1673, 0.5321], ["Si", 0.3339, 0.4999, 0.5328], ["Si", 0.5001, 0.8337, 0.5324], ["Si", 0.5005, 0.3342, 0.5325], ["Si", 0.6662, 0.6665, 0.5324], ["Si", 0.8336, 0.9998, 0.5317], ["Si", 0.6659, 0.1669, 0.5324], ["Si", 0.8331, 0.5002, 0.5319], ["Si", 0.9994, 0.8328, 0.5319], ["Si", 0.0004, 0.3336, 0.5319], ["C", 0.1667, 0.5, 0.5188], ["C", 0.3333, 0.8333, 0.5188], ["C", 0.1667, 1.0, 0.5188], ["C", 0.3333, 0.3333, 0.5188], ["C", 0.5, 0.6667, 0.5188], ["C", 0.5, 0.1667, 0.5188], ["C", 0.6667, 0.5, 0.5188], ["C", 0.8333, 0.8333, 0.5188], ["C", 0.6667, 1.0, 0.5188], ["C", 0.8333, 0.3333, 0.5188], ["C", 0.0, 0.6667, 0.5188], ["C", 0.0, 0.1667, 0.5188], ["Si", 0.1667, 0.5, 0.4783], ["Si", 0.3333, 0.8333, 0.4783], ["Si", 0.1667, 1.0, 0.4783], ["Si", 0.3333, 0.3333, 0.4783], ["Si", 0.5, 0.6667, 0.4783], ["Si", 0.5, 0.1667, 0.4783], ["Si", 0.6667, 0.5, 0.4783], ["Si", 0.8333, 0.8333, 0.4783], ["Si", 0.6667, 1.0, 0.4783], ["Si", 0.8333, 0.3333, 0.4783], ["Si", 0.0, 0.6667, 0.4783], ["Si", 0.0, 0.1667, 0.4783], ["C", 0.1667, 0.6667, 0.4648], ["C", 0.3333, 0.0, 0.4648], ["C", 0.1667, 0.1667, 0.4648], ["C", 0.3333, 0.5, 0.4648], ["C", 0.5, 0.8333, 0.4648], ["C", 0.5, 0.3333, 0.4648], ["C", 0.6667, 0.6667, 0.4648], ["C", 0.8333, 0.0, 0.4648], ["C", 0.6667, 0.1667, 0.4648], ["C", 0.8333, 0.5, 0.4648], ["C", 0.0, 0.8333, 0.4648], ["C", 0.0, 0.3333, 0.4648], ["Si", 0.1667, 0.6667, 0.4245], ["Si", 0.3333, 0.0, 0.4245], ["Si", 0.1667, 0.1667, 0.4245], ["Si", 0.3333, 0.5, 0.4245], ["Si", 0.5, 0.8333, 0.4245], ["Si", 0.5, 0.3333, 0.4245], ["Si", 0.6667, 0.6667, 0.4245], ["Si", 0.8333, 0.0, 0.4245], ["Si", 0.6667, 0.1667, 0.4245], ["Si", 0.8333, 0.5, 0.4245], ["Si", 0.0, 0.8333, 0.4245], ["Si", 0.0, 0.3333, 0.4245], ["C", 1.0, 0.5, 0.4111], ["C", 0.1667, 0.8333, 0.4111], ["C", 0.0, 0.0, 0.4111], ["C", 0.1667, 0.3333, 0.4111], ["C", 0.3333, 0.6667, 0.4111], ["C", 0.3333, 0.1667, 0.4111], ["C", 0.5, 0.5, 0.4111], ["C", 0.6667, 0.8333, 0.4111], ["C", 0.5, 1.0, 0.4111], ["C", 0.6667, 0.3333, 0.4111], ["C", 0.8333, 0.6667, 0.4111], ["C", 0.8333, 0.1667, 0.4111], ["Si", 1.0, 0.5, 0.3706], ["Si", 0.1667, 0.8333, 0.3706], ["Si", 0.0, 0.0, 0.3706], ["Si", 0.1667, 0.3333, 0.3706], ["Si", 0.3333, 0.6667, 0.3706], ["Si", 0.3333, 0.1667, 0.3706], ["Si", 0.5, 0.5, 0.3706], ["Si", 0.6667, 0.8333, 0.3706], ["Si", 0.5, 1.0, 0.3706], ["Si", 0.6667, 0.3333, 0.3706], ["Si", 0.8333, 0.6667, 0.3706], ["Si", 0.8333, 0.1667, 0.3706], ["C", 0.1667, 0.6667, 0.3571], ["C", 0.3333, 0.0, 0.3571], ["C", 0.1667, 0.1667, 0.3571], ["C", 0.3333, 0.5, 0.3571], ["C", 0.5, 0.8333, 0.3571], ["C", 0.5, 0.3333, 0.3571], ["C", 0.6667, 0.6667, 0.3571], ["C", 0.8333, 0.0, 0.3571], ["C", 0.6667, 0.1667, 0.3571], ["C", 0.8333, 0.5, 0.3571], ["C", 0.0, 0.8333, 0.3571], ["C", 0.0, 0.3333, 0.3571], ["H", 0.1667, 0.6667, 0.3343], ["H", 0.3333, 0.0, 0.3343], ["H", 0.1667, 0.1667, 0.3343], ["H", 0.3333, 0.5, 0.3343], ["H", 0.5, 0.8333, 0.3343], ["H", 0.5, 0.3333, 0.3343], ["H", 0.6667, 0.6667, 0.3343], ["H", 0.8333, 0.0, 0.3343], ["H", 0.6667, 0.1667, 0.3343], ["H", 0.8333, 0.5, 0.3343], ["H", 0.0, 0.8333, 0.3343], ["H", 0.0, 0.3333, 0.3343], ["Si", 0.9967, 0.4978, 0.9994], ["Si", 0.1671, 0.8321, 0.9975], ["Si", 0.9982, 0.0033, 0.9997], ["Si", 0.1602, 0.3321, 0.0004], ["Si", 0.3295, 0.6692, 0.0003], ["Si", 0.3311, 0.167, 0.998], ["Si", 0.4997, 0.5036, 0.9986], ["Si", 0.6667, 0.836, 0.0013], ["Si", 0.4951, 0.9988, 0.0007], ["Si", 0.6663, 0.3371, 0.0013], ["Si", 0.8342, 0.669, 0.0008], ["Si", 0.8227, 0.1603, 0.0016], ["C", 0.1623, 0.6658, 0.013], ["C", 0.3297, 0.9997, 0.0125], ["C", 0.1664, 0.1681, 0.0129], ["C", 0.3313, 0.5012, 0.0124], ["C", 0.4984, 0.8342, 0.0137], ["C", 0.4973, 0.3351, 0.0122], ["C", 0.6662, 0.668, 0.013], ["C", 0.8321, 0.9998, 0.0146], ["C", 0.6601, 0.1669, 0.014], ["C", 0.8333, 0.5021, 0.014], ["C", 0.0018, 0.836, 0.0121], ["C", 0.9929, 0.3304, 0.0133], ["Si", 0.1656, 0.6667, 0.0536], ["Si", 0.3323, 0.9999, 0.0534], ["Si", 0.1669, 0.1668, 0.0535], ["Si", 0.3332, 0.5001, 0.0534], ["Si", 0.4996, 0.8335, 0.0541], ["Si", 0.4989, 0.3335, 0.0534], ["Si", 0.6664, 0.6666, 0.0539], ["Si", 0.8335, 1.0, 0.0544], ["Si", 0.6652, 0.1666, 0.0543], ["Si", 0.8337, 0.5005, 0.0542], ["Si", 0.001, 0.834, 0.0533], ["Si", 0.9988, 0.333, 0.0539], ["C", 0.1667, 0.5, 0.0672], ["C", 0.3333, 0.8333, 0.0672], ["C", 0.1667, 1.0, 0.0672], ["C", 0.3333, 0.3333, 0.0672], ["C", 0.5, 0.6667, 0.0672], ["C", 0.5, 0.1667, 0.0672], ["C", 0.6667, 0.5, 0.0672], ["C", 0.8333, 0.8333, 0.0672], ["C", 0.6667, 1.0, 0.0672], ["C", 0.8333, 0.3333, 0.0672], ["C", 0.0, 0.6667, 0.0672], ["C", 0.0, 0.1667, 0.0672], ["Si", 0.1667, 0.5, 0.1077], ["Si", 0.3333, 0.8333, 0.1077], ["Si", 0.1667, 1.0, 0.1077], ["Si", 0.3333, 0.3333, 0.1077], ["Si", 0.5, 0.6667, 0.1077], ["Si", 0.5, 0.1667, 0.1077], ["Si", 0.6667, 0.5, 0.1077], ["Si", 0.8333, 0.8333, 0.1077], ["Si", 0.6667, 1.0, 0.1077], ["Si", 0.8333, 0.3333, 0.1077], ["Si", 0.0, 0.6667, 0.1077], ["Si", 0.0, 0.1667, 0.1077], ["C", 0.1667, 0.6667, 0.1212], ["C", 0.3333, 0.0, 0.1212], ["C", 0.1667, 0.1667, 0.1212], ["C", 0.3333, 0.5, 0.1212], ["C", 0.5, 0.8333, 0.1212], ["C", 0.5, 0.3333, 0.1212], ["C", 0.6667, 0.6667, 0.1212], ["C", 0.8333, 0.0, 0.1212], ["C", 0.6667, 0.1667, 0.1212], ["C", 0.8333, 0.5, 0.1212], ["C", 0.0, 0.8333, 0.1212], ["C", 0.0, 0.3333, 0.1212], ["Si", 0.1667, 0.6667, 0.1615], ["Si", 0.3333, 0.0, 0.1615], ["Si", 0.1667, 0.1667, 0.1615], ["Si", 0.3333, 0.5, 0.1615], ["Si", 0.5, 0.8333, 0.1615], ["Si", 0.5, 0.3333, 0.1615], ["Si", 0.6667, 0.6667, 0.1615], ["Si", 0.8333, 0.0, 0.1615], ["Si", 0.6667, 0.1667, 0.1615], ["Si", 0.8333, 0.5, 0.1615], ["Si", 0.0, 0.8333, 0.1615], ["Si", 0.0, 0.3333, 0.1615], ["C", 1.0, 0.5, 0.1749], ["C", 0.1667, 0.8333, 0.1749], ["C", 0.0, 0.0, 0.1749], ["C", 0.1667, 0.3333, 0.1749], ["C", 0.3333, 0.6667, 0.1749], ["C", 0.3333, 0.1667, 0.1749], ["C", 0.5, 0.5, 0.1749], ["C", 0.6667, 0.8333, 0.1749], ["C", 0.5, 1.0, 0.1749], ["C", 0.6667, 0.3333, 0.1749], ["C", 0.8333, 0.6667, 0.1749], ["C", 0.8333, 0.1667, 0.1749], ["Si", 1.0, 0.5, 0.2154], ["Si", 0.1667, 0.8333, 0.2154], ["Si", 0.0, 0.0, 0.2154], ["Si", 0.1667, 0.3333, 0.2154], ["Si", 0.3333, 0.6667, 0.2154], ["Si", 0.3333, 0.1667, 0.2154], ["Si", 0.5, 0.5, 0.2154], ["Si", 0.6667, 0.8333, 0.2154], ["Si", 0.5, 1.0, 0.2154], ["Si", 0.6667, 0.3333, 0.2154], ["Si", 0.8333, 0.6667, 0.2154], ["Si", 0.8333, 0.1667, 0.2154], ["C", 0.1667, 0.6667, 0.2288], ["C", 0.3333, 0.0, 0.2288], ["C", 0.1667, 0.1667, 0.2288], ["C", 0.3333, 0.5, 0.2288], ["C", 0.5, 0.8333, 0.2288], ["C", 0.5, 0.3333, 0.2288], ["C", 0.6667, 0.6667, 0.2288], ["C", 0.8333, 0.0, 0.2288], ["C", 0.6667, 0.1667, 0.2288], ["C", 0.8333, 0.5, 0.2288], ["C", 0.0, 0.8333, 0.2288], ["C", 0.0, 0.3333, 0.2288], ["H", 0.1667, 0.6667, 0.2517], ["H", 0.3333, 0.0, 0.2517], ["H", 0.1667, 0.1667, 0.2517], ["H", 0.3333, 0.5, 0.2517], ["H", 0.5, 0.8333, 0.2517], ["H", 0.5, 0.3333, 0.2517], ["H", 0.6667, 0.6667, 0.2517], ["H", 0.8333, 0.0, 0.2517], ["H", 0.6667, 0.1667, 0.2517], ["H", 0.8333, 0.5, 0.2517], ["H", 0.0, 0.8333, 0.2517], ["H", 0.0, 0.3333, 0.2517], ["O", 0.3226, 0.6788, 0.9655], ["O", 0.692, 0.0941, 0.917], ["Nd", 0.1712, 0.3026, 0.8651], ["Al", 0.8271, 0.6531, 0.8139], ["O", 0.1446, 0.6749, 0.6718], ["O", 0.4578, 0.2412, 0.7803], ["Nd", 0.4095, 0.6629, 0.7413], ["Nd", 0.8814, 0.34, 0.6548], ["Nd", 0.89, 0.8977, 0.8605], ["Al", 0.845, 0.0092, 0.6336], ["Al", 0.626, 0.9634, 0.9456], ["O", 0.1509, 0.5831, 0.7452], ["Nd", 0.4008, 0.4211, 0.8004], ["O", 0.458, 0.131, 0.715], ["O", 0.2079, 0.5474, 0.8549], ["O", 0.6701, 0.846, 0.966], ["O", 0.6829, 0.3537, 0.9659], ["O", 0.8637, 0.6702, 0.852], ["O", 0.1818, 0.8325, 0.9619], ["O", 0.6505, 0.8914, 0.8536], ["O", 0.3312, 0.9544, 0.9124], ["Nd", 0.6967, 0.7068, 0.9298], ["O", 0.8741, 0.9224, 0.9102], ["O", 0.2445, 0.9813, 0.6686], ["Al", 0.5825, 0.2897, 0.6964], ["Al", 0.98, 0.1409, 0.6961], ["Al", 0.9947, 0.1698, 0.804], ["O", 0.4975, 0.8123, 0.9235], ["O", 0.5111, 0.5766, 0.8928], ["O", 0.6451, 0.5031, 0.8145], ["O", 0.529, 0.3474, 0.6663], ["O", 0.3234, 0.1537, 0.6199], ["O", 0.507, 0.518, 0.9633], ["Nd", 0.3607, 0.9945, 0.7884], ["Nd", 0.9526, 0.1828, 0.9316], ["Al", 0.3232, 0.0036, 0.6358], ["O", 0.5152, 0.5048, 0.6233], ["O", 0.3261, 0.6717, 0.6218], ["O", 0.3145, 0.4162, 0.7538], ["Nd", 0.7214, 0.3222, 0.7959], ["Nd", 0.737, 0.1561, 0.8655], ["Al", 0.6759, 0.4999, 0.6452], ["O", 0.6925, 0.661, 0.6715], ["O", 0.6829, 0.8556, 0.621], ["O", 0.5549, 0.2187, 0.8819], ["O", 0.2646, 0.8407, 0.8294], ["O", 0.8289, 0.8145, 0.8028], ["O", 0.8194, 0.6556, 0.6211], ["Nd", 0.1614, 0.6053, 0.807], ["Nd", 0.5306, 0.1871, 0.9309], ["O", 0.4748, 0.9976, 0.6221], ["O", 0.1628, 0.3314, 0.6221], ["Nd", 0.426, 0.7345, 0.8765], ["O", 0.7193, 0.2487, 0.6916], ["O", 0.826, 0.1235, 0.7889], ["O", 0.7872, 0.1299, 0.9675], ["O", 0.9885, 0.99, 0.6204], ["Nd", 0.3377, 0.0464, 0.8605], ["Nd", 0.311, 0.2085, 0.7381], ["O", 0.9808, 0.4917, 0.964], ["Nd", 0.0056, 0.5457, 0.8812], ["O", 0.1301, 0.0196, 0.8755], ["O", 0.2169, 0.6543, 0.9115], ["O", 0.6603, 0.7178, 0.734], ["Nd", 0.3013, 0.3115, 0.6585], ["Nd", 0.1371, 0.9996, 0.9285], ["Al", 0.8366, 0.5062, 0.9501], ["O", 0.4981, 0.9231, 0.7621], ["O", 0.1124, 0.3634, 0.8034], ["O", 0.0853, 0.1242, 0.7775], ["Nd", 0.6258, 0.45, 0.865], ["Nd", 0.934, 0.8882, 0.7532], ["O", 0.893, 0.0659, 0.7289], ["O", 0.0056, 0.3187, 0.6959], ["O", 0.0218, 0.5233, 0.6188], ["O", 0.4928, 0.9882, 0.9647], ["Nd", 0.6671, 0.0704, 0.7266], ["O", 0.3347, 0.162, 0.9628], ["O", 0.5709, 0.0908, 0.8208], ["O", 0.1983, 0.9596, 0.7508], ["O", 0.3739, 0.2944, 0.8452], ["O", 0.9807, 0.7641, 0.7128], ["O", 0.1458, 0.3325, 0.9657], ["O", 0.6411, 0.4448, 0.7188], ["O", 0.1559, 0.1692, 0.6974], ["Nd", 0.3148, 0.495, 0.9347], ["O", 0.8346, 0.1561, 0.6192], ["O", 0.6878, 0.3587, 0.6215], ["O", 0.4132, 0.6577, 0.7954], ["O", 0.1762, 0.8298, 0.6197], ["Al", 0.3106, 0.801, 0.9378], ["O", 0.8595, 0.025, 0.6699], ["Nd", 0.9084, 0.5153, 0.7185], ["Nd", 0.9588, 0.7867, 0.6638], ["Al", 0.6163, 0.5878, 0.7064], ["O", 0.8093, 0.3799, 0.8462], ["O", 0.9654, 0.1257, 0.8405], ["Nd", 0.5148, 0.7352, 0.6621], ["O", 0.8189, 0.3186, 0.7501], ["O", 0.9949, 0.0098, 0.9649], ["O", 0.927, 0.5932, 0.7939], ["O", 0.8353, 0.6592, 0.9652], ["O", 0.1935, 0.258, 0.9122], ["O", 0.7992, 0.5139, 0.9138], ["O", 0.433, 0.5399, 0.6945], ["Al", 0.17, 0.6686, 0.636], ["Nd", 0.0498, 0.3217, 0.7504], ["O", 0.9685, 0.3171, 0.8897], ["Nd", 0.6335, 0.8971, 0.8036], ["Nd", 0.2624, 0.8699, 0.7088], ["O", 0.4781, 0.849, 0.7002], ["O", 0.8356, 0.5253, 0.668]]}, "structure_after_r2scan": {"lattice_angstrom": [[9.228, 5.328, 0.0], [-9.228, 5.328, 0.0], [0.0, 0.0, 46.766]], "sites_fractional": [["Si", 0.0034, 0.5014, 0.5853], ["Si", 0.1677, 0.8316, 0.584], ["Si", 0.0029, 0.9986, 0.5859], ["Si", 0.1685, 0.3329, 0.5883], ["Si", 0.3374, 0.6669, 0.5871], ["Si", 0.3342, 0.167, 0.5848], ["Si", 0.5044, 0.5011, 0.5888], ["Si", 0.6701, 0.8358, 0.5867], ["Si", 0.4994, 0.0007, 0.5875], ["Si", 0.6718, 0.3371, 0.5875], ["Si", 0.8331, 0.6647, 0.5872], ["Si", 0.8346, 0.1673, 0.5839], ["C", 0.1711, 0.6669, 0.5723], ["C", 0.3341, 0.9996, 0.5721], ["C", 0.1674, 0.167, 0.5728], ["C", 0.3366, 0.5003, 0.5745], ["C", 0.5023, 0.8348, 0.574], ["C", 0.503, 0.335, 0.5737], ["C", 0.6678, 0.6678, 0.5737], ["C", 0.8359, 0.9998, 0.5721], ["C", 0.666, 0.1671, 0.5734], ["C", 0.8365, 0.5013, 0.5726], ["C", 0.0006, 0.8313, 0.573], ["C", 0.0029, 0.3346, 0.5728], ["Si", 0.1676, 0.6665, 0.5319], ["Si", 0.3337, 0.9999, 0.5319], ["Si", 0.1665, 0.167, 0.5324], ["Si", 0.3342, 0.5, 0.5332], ["Si", 0.5004, 0.8334, 0.5328], ["Si", 0.5008, 0.3342, 0.5328], ["Si", 0.6664, 0.6665, 0.5329], ["Si", 0.8337, 0.9995, 0.532], ["Si", 0.6658, 0.1668, 0.5326], ["Si", 0.8336, 0.5001, 0.5324], ["Si", 0.9996, 0.8327, 0.5322], ["Si", 0.0009, 0.3338, 0.5323], ["C", 0.1667, 0.5, 0.5188], ["C", 0.3333, 0.8333, 0.5188], ["C", 0.1667, 1.0, 0.5188], ["C", 0.3333, 0.3333, 0.5188], ["C", 0.5, 0.6667, 0.5188], ["C", 0.5, 0.1667, 0.5188], ["C", 0.6667, 0.5, 0.5188], ["C", 0.8333, 0.8333, 0.5188], ["C", 0.6667, 1.0, 0.5188], ["C", 0.8333, 0.3333, 0.5188], ["C", 0.0, 0.6667, 0.5188], ["C", 0.0, 0.1667, 0.5188], ["Si", 0.1667, 0.5, 0.4783], ["Si", 0.3333, 0.8333, 0.4783], ["Si", 0.1667, 1.0, 0.4783], ["Si", 0.3333, 0.3333, 0.4783], ["Si", 0.5, 0.6667, 0.4783], ["Si", 0.5, 0.1667, 0.4783], ["Si", 0.6667, 0.5, 0.4783], ["Si", 0.8333, 0.8333, 0.4783], ["Si", 0.6667, 1.0, 0.4783], ["Si", 0.8333, 0.3333, 0.4783], ["Si", 0.0, 0.6667, 0.4783], ["Si", 0.0, 0.1667, 0.4783], ["C", 0.1667, 0.6667, 0.4648], ["C", 0.3333, 0.0, 0.4648], ["C", 0.1667, 0.1667, 0.4648], ["C", 0.3333, 0.5, 0.4648], ["C", 0.5, 0.8333, 0.4648], ["C", 0.5, 0.3333, 0.4648], ["C", 0.6667, 0.6667, 0.4648], ["C", 0.8333, 0.0, 0.4648], ["C", 0.6667, 0.1667, 0.4648], ["C", 0.8333, 0.5, 0.4648], ["C", 0.0, 0.8333, 0.4648], ["C", 0.0, 0.3333, 0.4648], ["Si", 0.1667, 0.6667, 0.4245], ["Si", 0.3333, 0.0, 0.4245], ["Si", 0.1667, 0.1667, 0.4245], ["Si", 0.3333, 0.5, 0.4245], ["Si", 0.5, 0.8333, 0.4245], ["Si", 0.5, 0.3333, 0.4245], ["Si", 0.6667, 0.6667, 0.4245], ["Si", 0.8333, 0.0, 0.4245], ["Si", 0.6667, 0.1667, 0.4245], ["Si", 0.8333, 0.5, 0.4245], ["Si", 0.0, 0.8333, 0.4245], ["Si", 0.0, 0.3333, 0.4245], ["C", 1.0, 0.5, 0.4111], ["C", 0.1667, 0.8333, 0.4111], ["C", 0.0, 0.0, 0.4111], ["C", 0.1667, 0.3333, 0.4111], ["C", 0.3333, 0.6667, 0.4111], ["C", 0.3333, 0.1667, 0.4111], ["C", 0.5, 0.5, 0.4111], ["C", 0.6667, 0.8333, 0.4111], ["C", 0.5, 1.0, 0.4111], ["C", 0.6667, 0.3333, 0.4111], ["C", 0.8333, 0.6667, 0.4111], ["C", 0.8333, 0.1667, 0.4111], ["Si", 1.0, 0.5, 0.3706], ["Si", 0.1667, 0.8333, 0.3706], ["Si", 0.0, 0.0, 0.3706], ["Si", 0.1667, 0.3333, 0.3706], ["Si", 0.3333, 0.6667, 0.3706], ["Si", 0.3333, 0.1667, 0.3706], ["Si", 0.5, 0.5, 0.3706], ["Si", 0.6667, 0.8333, 0.3706], ["Si", 0.5, 1.0, 0.3706], ["Si", 0.6667, 0.3333, 0.3706], ["Si", 0.8333, 0.6667, 0.3706], ["Si", 0.8333, 0.1667, 0.3706], ["C", 0.1667, 0.6667, 0.3571], ["C", 0.3333, 0.0, 0.3571], ["C", 0.1667, 0.1667, 0.3571], ["C", 0.3333, 0.5, 0.3571], ["C", 0.5, 0.8333, 0.3571], ["C", 0.5, 0.3333, 0.3571], ["C", 0.6667, 0.6667, 0.3571], ["C", 0.8333, 0.0, 0.3571], ["C", 0.6667, 0.1667, 0.3571], ["C", 0.8333, 0.5, 0.3571], ["C", 0.0, 0.8333, 0.3571], ["C", 0.0, 0.3333, 0.3571], ["H", 0.1667, 0.6667, 0.3343], ["H", 0.3333, 0.0, 0.3343], ["H", 0.1667, 0.1667, 0.3343], ["H", 0.3333, 0.5, 0.3343], ["H", 0.5, 0.8333, 0.3343], ["H", 0.5, 0.3333, 0.3343], ["H", 0.6667, 0.6667, 0.3343], ["H", 0.8333, 0.0, 0.3343], ["H", 0.6667, 0.1667, 0.3343], ["H", 0.8333, 0.5, 0.3343], ["H", 0.0, 0.8333, 0.3343], ["H", 0.0, 0.3333, 0.3343], ["Si", 0.9963, 0.4967, 0.9992], ["Si", 0.1673, 0.8307, 0.9969], ["Si", 0.9993, 0.002, 0.9992], ["Si", 0.1596, 0.3307, 0.9998], ["Si", 0.3289, 0.6669, 0.9997], ["Si", 0.332, 0.1655, 0.9973], ["Si", 0.4991, 0.5024, 0.9982], ["Si", 0.6674, 0.8345, 0.0009], ["Si", 0.4962, 0.9976, 0.0005], ["Si", 0.6657, 0.3344, 0.0009], ["Si", 0.833, 0.6665, 0.0004], ["Si", 0.8243, 0.1595, 0.0012], ["C", 0.1625, 0.6648, 0.0127], ["C", 0.3302, 0.9984, 0.0121], ["C", 0.1672, 0.1672, 0.0125], ["C", 0.3308, 0.4996, 0.0122], ["C", 0.4985, 0.8324, 0.0134], ["C", 0.4974, 0.3338, 0.0119], ["C", 0.6659, 0.6666, 0.0129], ["C", 0.833, 0.9984, 0.0144], ["C", 0.6611, 0.1657, 0.0139], ["C", 0.8323, 0.5001, 0.0138], ["C", 0.0013, 0.8339, 0.0116], ["C", 0.9935, 0.3298, 0.0132], ["Si", 0.1655, 0.6665, 0.0533], ["Si", 0.3323, 0.9996, 0.0531], ["Si", 0.1672, 0.1667, 0.0532], ["Si", 0.333, 0.4998, 0.0532], ["Si", 0.4996, 0.8331, 0.0538], ["Si", 0.4989, 0.3332, 0.0531], ["Si", 0.6664, 0.6665, 0.0536], ["Si", 0.8337, 0.9997, 0.0541], ["Si", 0.6654, 0.1665, 0.0541], ["Si", 0.8335, 0.5001, 0.054], ["Si", 0.0009, 0.8335, 0.053], ["Si", 0.9988, 0.3327, 0.0537], ["C", 0.1667, 0.5, 0.0672], ["C", 0.3333, 0.8333, 0.0672], ["C", 0.1667, 1.0, 0.0672], ["C", 0.3333, 0.3333, 0.0672], ["C", 0.5, 0.6667, 0.0672], ["C", 0.5, 0.1667, 0.0672], ["C", 0.6667, 0.5, 0.0672], ["C", 0.8333, 0.8333, 0.0672], ["C", 0.6667, 1.0, 0.0672], ["C", 0.8333, 0.3333, 0.0672], ["C", 0.0, 0.6667, 0.0672], ["C", 0.0, 0.1667, 0.0672], ["Si", 0.1667, 0.5, 0.1077], ["Si", 0.3333, 0.8333, 0.1077], ["Si", 0.1667, 1.0, 0.1077], ["Si", 0.3333, 0.3333, 0.1077], ["Si", 0.5, 0.6667, 0.1077], ["Si", 0.5, 0.1667, 0.1077], ["Si", 0.6667, 0.5, 0.1077], ["Si", 0.8333, 0.8333, 0.1077], ["Si", 0.6667, 1.0, 0.1077], ["Si", 0.8333, 0.3333, 0.1077], ["Si", 0.0, 0.6667, 0.1077], ["Si", 0.0, 0.1667, 0.1077], ["C", 0.1667, 0.6667, 0.1212], ["C", 0.3333, 0.0, 0.1212], ["C", 0.1667, 0.1667, 0.1212], ["C", 0.3333, 0.5, 0.1212], ["C", 0.5, 0.8333, 0.1212], ["C", 0.5, 0.3333, 0.1212], ["C", 0.6667, 0.6667, 0.1212], ["C", 0.8333, 0.0, 0.1212], ["C", 0.6667, 0.1667, 0.1212], ["C", 0.8333, 0.5, 0.1212], ["C", 0.0, 0.8333, 0.1212], ["C", 0.0, 0.3333, 0.1212], ["Si", 0.1667, 0.6667, 0.1615], ["Si", 0.3333, 0.0, 0.1615], ["Si", 0.1667, 0.1667, 0.1615], ["Si", 0.3333, 0.5, 0.1615], ["Si", 0.5, 0.8333, 0.1615], ["Si", 0.5, 0.3333, 0.1615], ["Si", 0.6667, 0.6667, 0.1615], ["Si", 0.8333, 0.0, 0.1615], ["Si", 0.6667, 0.1667, 0.1615], ["Si", 0.8333, 0.5, 0.1615], ["Si", 0.0, 0.8333, 0.1615], ["Si", 0.0, 0.3333, 0.1615], ["C", 1.0, 0.5, 0.1749], ["C", 0.1667, 0.8333, 0.1749], ["C", 0.0, 0.0, 0.1749], ["C", 0.1667, 0.3333, 0.1749], ["C", 0.3333, 0.6667, 0.1749], ["C", 0.3333, 0.1667, 0.1749], ["C", 0.5, 0.5, 0.1749], ["C", 0.6667, 0.8333, 0.1749], ["C", 0.5, 1.0, 0.1749], ["C", 0.6667, 0.3333, 0.1749], ["C", 0.8333, 0.6667, 0.1749], ["C", 0.8333, 0.1667, 0.1749], ["Si", 1.0, 0.5, 0.2154], ["Si", 0.1667, 0.8333, 0.2154], ["Si", 0.0, 0.0, 0.2154], ["Si", 0.1667, 0.3333, 0.2154], ["Si", 0.3333, 0.6667, 0.2154], ["Si", 0.3333, 0.1667, 0.2154], ["Si", 0.5, 0.5, 0.2154], ["Si", 0.6667, 0.8333, 0.2154], ["Si", 0.5, 1.0, 0.2154], ["Si", 0.6667, 0.3333, 0.2154], ["Si", 0.8333, 0.6667, 0.2154], ["Si", 0.8333, 0.1667, 0.2154], ["C", 0.1667, 0.6667, 0.2288], ["C", 0.3333, 0.0, 0.2288], ["C", 0.1667, 0.1667, 0.2288], ["C", 0.3333, 0.5, 0.2288], ["C", 0.5, 0.8333, 0.2288], ["C", 0.5, 0.3333, 0.2288], ["C", 0.6667, 0.6667, 0.2288], ["C", 0.8333, 0.0, 0.2288], ["C", 0.6667, 0.1667, 0.2288], ["C", 0.8333, 0.5, 0.2288], ["C", 0.0, 0.8333, 0.2288], ["C", 0.0, 0.3333, 0.2288], ["H", 0.1667, 0.6667, 0.2517], ["H", 0.3333, 0.0, 0.2517], ["H", 0.1667, 0.1667, 0.2517], ["H", 0.3333, 0.5, 0.2517], ["H", 0.5, 0.8333, 0.2517], ["H", 0.5, 0.3333, 0.2517], ["H", 0.6667, 0.6667, 0.2517], ["H", 0.8333, 0.0, 0.2517], ["H", 0.6667, 0.1667, 0.2517], ["H", 0.8333, 0.5, 0.2517], ["H", 0.0, 0.8333, 0.2517], ["H", 0.0, 0.3333, 0.2517], ["O", 0.3204, 0.6729, 0.9649], ["O", 0.6945, 0.0922, 0.9171], ["Nd", 0.1648, 0.2828, 0.8651], ["Al", 0.8446, 0.6582, 0.8179], ["O", 0.157, 0.6938, 0.6724], ["O", 0.4725, 0.2492, 0.7806], ["Nd", 0.4302, 0.6726, 0.7423], ["Nd", 0.8633, 0.3233, 0.6547], ["Nd", 0.8886, 0.8998, 0.8606], ["Al", 0.8489, 0.0138, 0.634], ["Al", 0.6268, 0.9594, 0.9451], ["O", 0.1763, 0.596, 0.7505], ["Nd", 0.4327, 0.4246, 0.8008], ["O", 0.4555, 0.1437, 0.7173], ["O", 0.2083, 0.533, 0.8532], ["O", 0.6712, 0.8424, 0.9654], ["O", 0.6789, 0.346, 0.9652], ["O", 0.8663, 0.6737, 0.8563], ["O", 0.1817, 0.8311, 0.9612], ["O", 0.6497, 0.8876, 0.8562], ["O", 0.3255, 0.9509, 0.9117], ["Nd", 0.6977, 0.7034, 0.93], ["O", 0.8777, 0.922, 0.9107], ["O", 0.2486, 0.9943, 0.6689], ["Al", 0.5908, 0.2976, 0.6993], ["Al", 0.0004, 0.1736, 0.695], ["Al", 0.9768, 0.1641, 0.801], ["O", 0.4948, 0.8109, 0.9229], ["O", 0.5152, 0.5711, 0.8948], ["O", 0.666, 0.5035, 0.8163], ["O", 0.5437, 0.359, 0.6684], ["O", 0.3256, 0.1499, 0.6199], ["O", 0.5047, 0.5184, 0.9629], ["Nd", 0.3884, 0.0092, 0.7871], ["Nd", 0.9519, 0.1728, 0.9316], ["Al", 0.3235, 0.9997, 0.6362], ["O", 0.5178, 0.5023, 0.6243], ["O", 0.3313, 0.6721, 0.6232], ["O", 0.3302, 0.4265, 0.7563], ["Nd", 0.762, 0.3419, 0.7978], ["Nd", 0.7359, 0.1505, 0.8661], ["Al", 0.6856, 0.5045, 0.6457], ["O", 0.7125, 0.6788, 0.6725], ["O", 0.6845, 0.8581, 0.6224], ["O", 0.5508, 0.2093, 0.8821], ["O", 0.2947, 0.8605, 0.8281], ["O", 0.8451, 0.8168, 0.8063], ["O", 0.8246, 0.6556, 0.6219], ["Nd", 0.1775, 0.6095, 0.8047], ["Nd", 0.5315, 0.1759, 0.9307], ["O", 0.4765, 0.9974, 0.6225], ["O", 0.1718, 0.3287, 0.6229], ["Nd", 0.4274, 0.7176, 0.8764], ["O", 0.7174, 0.2429, 0.6937], ["O", 0.8213, 0.0544, 0.78], ["O", 0.7913, 0.1284, 0.9672], ["O", 0.9887, 0.9876, 0.6212], ["Nd", 0.3351, 0.0446, 0.8608], ["Nd", 0.3071, 0.2095, 0.7408], ["O", 0.9782, 0.4906, 0.9641], ["Nd", 0.0062, 0.527, 0.8795], ["O", 0.1297, 0.0286, 0.8744], ["O", 0.2197, 0.644, 0.9105], ["O", 0.6892, 0.738, 0.7365], ["Nd", 0.3142, 0.299, 0.6566], ["Nd", 0.1435, 0.0051, 0.9283], ["Al", 0.8324, 0.4993, 0.9496], ["O", 0.5081, 0.9185, 0.763], ["O", 0.0223, 0.3512, 0.7987], ["O", 0.1078, 0.157, 0.7785], ["Nd", 0.633, 0.4442, 0.8663], ["Nd", 0.9338, 0.9054, 0.7553], ["O", 0.92, 0.0865, 0.7271], ["O", 0.0101, 0.3468, 0.6966], ["O", 0.0235, 0.5157, 0.6206], ["O", 0.4968, 0.9882, 0.9645], ["Nd", 0.6936, 0.0782, 0.7303], ["O", 0.3378, 0.1596, 0.962], ["O", 0.6148, 0.1043, 0.8187], ["O", 0.2055, 0.9667, 0.7534], ["O", 0.3784, 0.2993, 0.8456], ["O", 0.9944, 0.768, 0.7132], ["O", 0.1429, 0.3304, 0.9651], ["O", 0.6705, 0.464, 0.7195], ["O", 0.1796, 0.2114, 0.6978], ["Nd", 0.3135, 0.4887, 0.9347], ["O", 0.8351, 0.1575, 0.6188], ["O", 0.6896, 0.356, 0.6222], ["O", 0.4329, 0.6545, 0.7978], ["O", 0.1762, 0.8268, 0.6205], ["Al", 0.3076, 0.7929, 0.9365], ["O", 0.8753, 0.0661, 0.6689], ["Nd", 0.9195, 0.5163, 0.7164], ["Nd", 0.9737, 0.783, 0.6642], ["Al", 0.6449, 0.6092, 0.708], ["O", 0.8102, 0.3799, 0.8498], ["O", 0.9554, 0.1243, 0.8381], ["Nd", 0.5194, 0.736, 0.6639], ["O", 0.8314, 0.3205, 0.7509], ["O", 0.0004, 0.0101, 0.9644], ["O", 0.9527, 0.5993, 0.8011], ["O", 0.8292, 0.6521, 0.9646], ["O", 0.1931, 0.2528, 0.9127], ["O", 0.7958, 0.5054, 0.9133], ["O", 0.4608, 0.5645, 0.6984], ["Al", 0.1726, 0.6646, 0.637], ["Nd", 0.0739, 0.3422, 0.7494], ["O", 0.9675, 0.302, 0.8898], ["Nd", 0.6321, 0.8888, 0.8056], ["Nd", 0.2755, 0.888, 0.7096], ["O", 0.4834, 0.8536, 0.7017], ["O", 0.8461, 0.5252, 0.6681]]}, "definitions": "The barrier for holes is the channel's valence edge less the insulator's, and that for electrons is the insulator's conduction edge less the channel's. By our own rule, the glass's valence edge passes over one filled level for every 20 anions, which in oxides usually puts it 0.2 to 0.7 eV under the highest, and with nitrogen can put it further. Its conduction edge passes over up to as many empty levels that are spread over fewer than ten atoms.", "run_times": ["r²SCAN and HSE06 on the channel's crystal in our DFT code (8 atoms): 8 s on 16 vCPUs (Intel Xeon).", "melt, quench and vibrations of the glass with PET-MAD, 6 runs (100 atoms): 1,075 to 3,062 s each on 4 vCPUs (AMD EPYC, Intel Xeon).", "r²SCAN relaxation of the glass in our DFT code, 6 runs (100 atoms): 158 to 390 s each on 16 vCPUs (AMD EPYC, Intel Xeon).", "levels of the glass in our DFT code, once with HSE06 and twice with dielectric-dependent PBE0, 6 runs (100 atoms): 225 to 413 s each on 16 vCPUs (AMD EPYC, Intel Xeon).", "melt and quench of the insulator on the channel with PET-MAD, 10 runs (280 atoms): 734 to 1,767 s each on 16 vCPUs (AMD EPYC, Intel Xeon).", "r²SCAN relaxation of the stack in our DFT code, 10 runs (376 atoms): 254 to 969 s each on 16 vCPUs (AMD EPYC, Intel Xeon)."]}